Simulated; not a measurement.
{"formula": "CrN", "space_group": "F-43m", "property": "magnetic ground state among collinear orders", "method": {"name": "r²SCAN", "program": "dft", "known_error": "On metals of V to Ni other than oxides and halides in our tests, it told rightly whether a magnet has a net moment or is an antiferromagnet in 82 of 96, made strong magnets' net moments 14% too large on average, and gave moments to 13 of 22 that have no magnetic order. Its competing phases and elements may have used one too. Put on one zero, their energies agreed within 0.13 meV per atom in nine of ten, but about one magnetic run in fifty ended in another state."}, "notes": ["The moments are spins alone, and a site's is that within a sphere whose radius is about 0.4 of its atom's shortest bond.", "Moments that are too large can reverse the polarisation's sign, as they do in iron.", "In our tests r²SCAN made most magnetic metals' net moments too large, a few by over half. A weak moment can be several times too large, and even a large one may not be real."], "caution": "Some of these results are doubtful; see the notes after them.", "structure": {"cell": {"a": 4.39}, "sites": [["Cr", "4a", 0, 0, 0], ["N", "4c", 0.25, 0.25, 0.25]], "relaxed_in": "r²SCAN", "starting_structure": "a calculated one from the Alexandria database"}, "values": {"magnetic_order": "ferromagnetic", "kind_of_order_is_decided_in_this_method": true, "net_moment_μB_per_formula_unit": 2.13, "magnetisation_T": 1.17, "site_moments_μB": {"Cr": 1.8, "N": -0.11}, "spin_polarisation_at_fermi_level_percent": -3, "list_of_orders": [{"order": "parallel spins", "energy_meV_per_magnetic_atom": 0}, {"order": "spins opposed in 1/4 of the Cr–Cr pairs at 3.10 Å and half at 4.39 Å", "energy_meV_per_magnetic_atom": 23}, {"order": "spins opposed in 1/3 of the Cr–Cr pairs at 3.10 Å and 1/3 at 4.39 Å", "energy_meV_per_magnetic_atom": 35}, {"order": "spins opposed in half of the Cr–Cr pairs at 3.10 Å and all at 4.39 Å", "energy_meV_per_magnetic_atom": 56}]}, "measured": ["Measured on CrN (orthorhombic, Pnma): ordered moment 2.4 μB (for Cr).", "Measured on CrN (NaCl type): ordered moment 2.4 μB (for Cr, low temperature, neutron diffraction).", "Measured on CrN (phase not stated): ordered moment 2.4 μB (for Cr, 77 K)."], "ground_state": {"method": "r²SCAN", "program": "dft", "energy_above_hull_meV_per_atom": 194}, "notes_on_the_results": {"notes": ["By their coarse meshes of k-points, the list's energies can be several meV off.", "The polarisation is averaged over about 0.1 eV, and is negative since it favours the minority spin.", "The crystal lies 194 meV per atom above another structure of this formula, a measured one (COD 9016422) in space group Fm-3m.", "This is the lowest state found from ten collinear starts. The list's distances and energies, per Cr, are from rougher runs with fewer k-points, on the structure relaxed from parallel spins. With the two compared states relaxed and with the full k-points, the best other state of short period lies 50 meV per Cr higher. An order that turns over less often, as with two layers up and two down, lies closer to parallel spins, at +19.3 meV per Cr with the full k-points, but isn't counted as the best other state. At least one more order whose period is longer than the shortest in its direction lies closer too, and isn't counted either. The list leaves out further states, from +99 up."]}}